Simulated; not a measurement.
{"material": "GaN with Sc on 12.5% of the cation sites, stress-free", "series": ["GaN with n Sc on cation sites, in a cell of 48 formula units, stress-free: the number n changes"], "method": "Plane-wave PAW DFT in our DFT code, with static nuclei, in a neutral periodic cell of 48 formula units, Ga42Sc6N48. Structures were searched with the learned potential PET-MAD, which also proposed the steps, and relaxed on r²SCAN+rVV10's forces at the k-point (¼, ¼, ¼). Values in r²SCAN, PBEsol and LDA are each relaxed again in that functional, on its own lattice, and HSE06's are single points on the r²SCAN+rVV10 structures. Energies, gaps and charges are taken on four k-points that include Γ, after a search for lower electronic states, which also tries spin in the main method, and in the others if the gap is narrow. A gap is between the last filled and the first empty level there, a defect's included. The smooth cutoff is centred at 570 eV, or 510 eV in HSE06. The cell's size and c/a are free, and it keeps its hexagonal or cubic shape. The cations are in one fixed quasi-random arrangement. Coordinations are Hoppe's effective ones, with their weighted bond lengths. The layered structure is the wurtzite's own cell, relaxed with each column's mean buckling held at zero, so it needn't be a minimum. Rock salt and zinc blende have a quasi-random arrangement of their own. Two cells' levels are lined up by the mean electrostatic potential at their N atoms. There is no vibrational, surface or interface energy.", "known_errors": ["The checks against measurements give mean differences, for r²SCAN+rVV10 unless another method is named. Our marks were set beforehand. A value's is in brackets, and changes between compositions or stresses have to be within 50% of their size, with 80% going the right way.", "The lattice constant a, against AlScN and GaScN films: 0.8% off on 13 values (mark 1%); the changes are 31% off; 9 of 9 go the right way. This met our marks.", "The ratio c/a, against AlScN, AlBN, GaScN and ZnMgO films: 0.9% off on 20 values (mark 1.5%); the changes are 33% off; 12 of 12 go the right way. This met our marks.", "The HSE06 gap, against AlScN, AlBN, AlYN and ZnMgO films: 12% off on 13 values (mark 10%); the changes are 39% off; 7 of 8 go the right way. This missed our marks.", "The dopant's share past which rock salt is lower than wurtzite, against where it first appears in films: 33% off on 4 values (mark 25%). This missed our marks. It's 49% against 35 to 40% in AlScN, 37% against 58% in ZnMgO, and 19% against 30% in AlCrN.", "Other dopants weren't checked, nor the effects of vacancies or strain.", "VASP's r²SCAN+rVV10 differs by 1% on 7 energies (of 339 meV per formula unit on average).", "In undoped crystals, on 33 energies (of 350 meV per formula unit on average), the differences from the RPA are 3% for r²SCAN+rVV10, 5% for r²SCAN, 9% for PBEsol, 6% for LDA and 4% for HSE06.", "A doped cell's stress-free phases are searched twice, the second time harder. So a lower form may remain.", "Another quasi-random arrangement of the dopants changed 36 energies between phases by 5% on average, and 27 meV per formula unit at most."], "energy_over_the_wurtzite_phase_meV_per_formula_unit": {"layered hexagonal (held flat)": {"r²SCAN+rVV10": 373.2, "r²SCAN": 381.7, "PBEsol": 352.4, "LDA": 363.3, "HSE06": 378.0, "methods_agree_on_the_sign": "yes"}, "rock salt": {"r²SCAN+rVV10": 665.1, "r²SCAN": 721.2, "PBEsol": 636.1, "LDA": 643.7, "HSE06": 730.7, "methods_agree_on_the_sign": "yes"}, "zinc blende": {"r²SCAN+rVV10": 28.8, "r²SCAN": 29.0, "PBEsol": 25.8, "LDA": 25.3, "HSE06": 34.0, "methods_agree_on_the_sign": "yes"}}, "lowest_of_these": {"r²SCAN+rVV10": "wurtzite", "r²SCAN": "wurtzite", "PBEsol": "wurtzite", "LDA": "wurtzite", "HSE06": "wurtzite"}, "changes": {"from": "GaN, stress-free", "the layered hexagonal (held flat) phase's energy over the wurtzite phase's, in meV per formula unit": {"r²SCAN+rVV10": -117.0, "r²SCAN": -113.7, "PBEsol": -115.7, "LDA": -123.7, "HSE06": -111.7, "methods_agree_on_the_sign": "yes"}, "the rock salt phase's energy over the wurtzite phase's, in meV per formula unit": {"r²SCAN+rVV10": -226.2, "r²SCAN": -225.9, "PBEsol": -224.4, "LDA": -236.9, "HSE06": -224.4, "methods_agree_on_the_sign": "yes"}, "the zinc blende phase's energy over the wurtzite phase's, in meV per formula unit": {"r²SCAN+rVV10": 15.1, "r²SCAN": 15.0, "PBEsol": 14.2, "LDA": 14.5, "HSE06": 15.1, "methods_agree_on_the_sign": "yes"}, "the wurtzite phase's gap, in eV": {"r²SCAN+rVV10": 0.26, "r²SCAN": 0.26, "PBEsol": 0.28, "LDA": 0.27, "HSE06": 0.23, "methods_agree_on_the_sign": "yes"}, "the wurtzite phase's last filled and first empty levels, in eV": {"HSE06": [-0.32, -0.1]}}, "phases": {"wurtzite": {"search": "PET-MAD relaxed 51 starts, of which 51 kept this phase, and r²SCAN+rVV10 refined 2.", "r²SCAN+rVV10": {"a_A": 3.22, "c_A": 5.194, "c_over_a": 1.613, "mean_u": 0.3792, "least_and_most_buckling_of_a_column_A": [0.57, 0.66], "volume_per_cation_site_A3": 23.31, "by_element": {"Ga": {"coordination": 4.0, "bond_A": 1.95, "bader_charge_e": 1.66}, "Sc": {"coordination": 4.0, "bond_A": 2.064, "bader_charge_e": 1.9}, "N": {"coordination": 4.0, "bond_A": 1.961, "bader_charge_e": -1.69}}}, "r²SCAN": {"a_A": 3.226, "c_A": 5.205}, "PBEsol": {"a_A": 3.223, "c_A": 5.202}, "LDA": {"a_A": 3.193, "c_A": 5.156}, "gap_eV": {"r²SCAN+rVV10": 2.63, "r²SCAN": 2.62, "PBEsol": 2.17, "LDA": 2.4, "HSE06": 3.49}}, "layered hexagonal (held flat)": {"r²SCAN+rVV10": {"a_A": 3.358, "c_A": 4.629, "c_over_a": 1.378, "mean_u": 0.5, "least_and_most_buckling_of_a_column_A": [0.0, 0.0], "volume_per_cation_site_A3": 22.61, "by_element": {"Ga": {"coordination": 3.7, "bond_A": 1.96, "bader_charge_e": 1.7}, "Sc": {"coordination": 4.6, "bond_A": 2.108, "bader_charge_e": 1.9}, "N": {"coordination": 3.8, "bond_A": 1.976, "bader_charge_e": -1.72}}}, "r²SCAN": {"a_A": 3.359, "c_A": 4.667}, "PBEsol": {"a_A": 3.363, "c_A": 4.637}, "LDA": {"a_A": 3.334, "c_A": 4.588}, "gap_eV": {"r²SCAN+rVV10": 1.96, "r²SCAN": 1.93, "PBEsol": 1.49, "LDA": 1.73, "HSE06": 2.76}, "last_filled_and_first_empty_levels'_shifts_from_the_wurtzite_phase_eV": {"HSE06": [0.7, -0.02]}}, "rock salt": {"search": "PET-MAD relaxed 51 starts, of which 51 kept this phase, and r²SCAN+rVV10 refined 2.", "r²SCAN+rVV10": {"a_A": 4.25, "volume_per_cation_site_A3": 19.19, "by_element": {"Ga": {"coordination": 6.0, "bond_A": 2.114, "bader_charge_e": 1.74}, "Sc": {"coordination": 6.0, "bond_A": 2.187, "bader_charge_e": 1.93}, "N": {"coordination": 5.9, "bond_A": 2.122, "bader_charge_e": -1.76}}}, "r²SCAN": {"a_A": 4.259}, "PBEsol": {"a_A": 4.257}, "LDA": {"a_A": 4.219}, "gap_eV": {"r²SCAN+rVV10": 1.67, "r²SCAN": 1.64, "PBEsol": 1.08, "LDA": 1.13, "HSE06": 2.41}, "last_filled_and_first_empty_levels'_shifts_from_the_wurtzite_phase_eV": {"HSE06": [0.44, -0.64]}}, "zinc blende": {"search": "PET-MAD relaxed 51 starts, of which 51 kept this phase, and r²SCAN+rVV10 refined 2.", "r²SCAN+rVV10": {"a_A": 4.536, "volume_per_cation_site_A3": 23.34, "by_element": {"Ga": {"coordination": 4.0, "bond_A": 1.951, "bader_charge_e": 1.64}, "Sc": {"coordination": 4.0, "bond_A": 2.063, "bader_charge_e": 1.89}, "N": {"coordination": 4.0, "bond_A": 1.961, "bader_charge_e": -1.67}}}, "r²SCAN": {"a_A": 4.546}, "PBEsol": {"a_A": 4.542}, "LDA": {"a_A": 4.5}, "gap_eV": {"r²SCAN+rVV10": 2.54, "r²SCAN": 2.54, "PBEsol": 2.09, "LDA": 2.32, "HSE06": 3.39}, "last_filled_and_first_empty_levels'_shifts_from_the_wurtzite_phase_eV": {"HSE06": [-0.06, -0.16]}}}, "r²SCAN+rVV10_structure_of_the_wurtzite_phase": {"cell_A": [[9.659, 0.0, 0.0], [0.0, 11.153, 0.0], [0.0, 0.0, 10.388]], "fractional_positions": {"Ga": "0.9997 0.0006 0.0003; 0.1657 0.2497 0.9995; 0.0010 0.1637 0.2504; 0.1637 0.4157 0.2486; 0.9964 0.9998 0.5007; 0.1622 0.2502 0.5003; 0.9990 0.1668 0.7503; 0.1647 0.4142 0.7514; 0.0023 0.5019 0.9980; 0.1656 0.7503 0.0025; 0.0035 0.6690 0.2503; 0.1643 0.9170 0.2485; 0.9969 0.4996 0.5035; 0.1601 0.7534 0.4989; 0.9980 0.6677 0.7499; 0.1623 0.9188 0.7527; 0.3327 0.0003 0.0013; 0.5001 0.2481 0.0022; 0.3311 0.1698 0.2488; 0.5021 0.4118 0.2506; 0.5038 0.2464 0.4984; 0.3316 0.1633 0.7517; 0.3329 0.4994 0.0076; 0.4976 0.7518 0.0001; 0.3310 0.6719 0.2507; 0.4996 0.9191 0.2487; 0.5057 0.7533 0.5015; 0.5028 0.9195 0.7521; 0.6674 0.9995 0.0003; 0.8334 0.2465 0.9987; 0.6669 0.1619 0.2499; 0.6711 0.9988 0.5004; 0.8331 0.2490 0.5024; 0.6683 0.1630 0.7503; 0.8362 0.4168 0.7522; 0.6652 0.4991 0.9987; 0.8367 0.7521 0.9992; 0.8362 0.9185 0.2500; 0.6722 0.5004 0.5044; 0.8343 0.7502 0.5022; 0.6714 0.6703 0.7519; 0.8348 0.9173 0.7505", "Sc": "0.3329 0.0006 0.4962; 0.5006 0.4120 0.7473; 0.3310 0.4989 0.4862; 0.3304 0.6693 0.7468; 0.8361 0.4128 0.2471; 0.6656 0.6699 0.2460", "N": "0.0011 0.0005 0.1878; 0.1644 0.2503 0.1874; 0.9980 0.1648 0.4394; 0.1517 0.4115 0.4349; 0.9985 0.0023 0.6893; 0.1655 0.2482 0.6897; 0.0005 0.1661 0.9380; 0.1677 0.4162 0.9406; 0.0085 0.5065 0.1841; 0.1665 0.7521 0.1898; 0.9982 0.6646 0.4393; 0.1553 0.9154 0.4350; 0.0010 0.5002 0.6922; 0.1547 0.7571 0.6859; 0.0007 0.6675 0.9376; 0.1659 0.9166 0.9415; 0.3316 0.0026 0.1919; 0.5006 0.2464 0.1899; 0.3315 0.1776 0.4355; 0.5137 0.4113 0.4400; 0.3315 0.9973 0.6964; 0.5003 0.2359 0.6856; 0.3326 0.1667 0.9406; 0.4974 0.4153 0.9472; 0.3338 0.4998 0.2000; 0.4896 0.7570 0.1861; 0.3330 0.6803 0.4404; 0.5111 0.9153 0.4356; 0.3251 0.4955 0.6841; 0.5098 0.7558 0.6891; 0.3319 0.6651 0.9474; 0.4999 0.9181 0.9404; 0.6673 0.9974 0.1880; 0.8336 0.2373 0.1854; 0.6696 0.1637 0.4384; 0.8339 0.4151 0.4470; 0.6697 0.9991 0.6891; 0.8326 0.2502 0.6913; 0.6659 0.1656 0.9386; 0.8343 0.4155 0.9422; 0.6600 0.4958 0.1845; 0.8441 0.7556 0.1858; 0.6687 0.6656 0.4458; 0.8341 0.9153 0.4388; 0.6760 0.5053 0.6922; 0.8353 0.7522 0.6905; 0.6672 0.6682 0.9427; 0.8338 0.9178 0.9385"}}, "run_times": ["one phase's search with PET-MAD, and its r²SCAN+rVV10 relaxations in our DFT code, 3 runs (96 atoms): 110 to 135 s each on 4 vCPUs (AMD EPYC).", "one phase's search with PET-MAD, and its r²SCAN+rVV10 relaxations in our DFT code, 3 runs (96 atoms): 133 to 181 s each on 8 vCPUs (AMD EPYC).", "one route's r²SCAN+rVV10 relaxations and elastic bands in our DFT code, with starts and steps from PET-MAD (96 atoms): 697 s on 4 vCPUs (AMD EPYC).", "r²SCAN+rVV10 single points in our DFT code, with a search for lower electronic states and Bader charges (96 atoms): 750 s on 8 vCPUs (AMD EPYC).", "the phases, bands and saddle relaxed again in r²SCAN, in our DFT code, with steps from PET-MAD (96 atoms): 616 s on 4 vCPUs (AMD EPYC).", "r²SCAN single points in our DFT code, with a search for lower electronic states (96 atoms): 291 s on 8 vCPUs (AMD EPYC).", "the phases, bands and saddle relaxed again in PBEsol, in our DFT code, with steps from PET-MAD (96 atoms): 376 s on 4 vCPUs (AMD EPYC).", "PBEsol single points in our DFT code, with a search for lower electronic states (96 atoms): 66 s on 8 vCPUs (AMD EPYC).", "the phases, bands and saddle relaxed again in LDA, in our DFT code, with steps from PET-MAD (96 atoms): 579 s on 4 vCPUs (AMD EPYC).", "LDA single points in our DFT code, with a search for lower electronic states (96 atoms): 61 s on 8 vCPUs (AMD EPYC).", "HSE06 single points in our DFT code, with a search for lower electronic states (96 atoms): 46 s on one H100."]}